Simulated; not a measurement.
{"formula": "NbPt5Zn", "space_group": "P4/mmm", "property": "relaxed structure and formation energy", "method": {"name": "r²SCAN", "program": "our DFT code", "known_error": "On alloys and other crystals with few anions or none in our tests, it missed measured formation enthalpies by 0.05 eV per atom and volumes by 1.5% on average. Its competing phases and elements may have used any of our builds. Put on one zero, their energies agreed within 0.13 meV per atom in nine of ten, but about one magnetic run in fifty ended in another state."}, "notes": ["A learned potential took the relaxation's first steps, and DFT finished it. No distortion of lower symmetry was looked for, except any that an order of spins or orbitals brings, so the crystal may be unstable against one.", "The values with spin–orbit coupling rest on a further run, with no atom moved. All the others leave it out. In our tests on six compounds, our DFT code and VASP differed by 0.01 eV per atom on average in the coupling's effect on the formation energy.", "The hull is built from a list of measured and predicted phases of these elements, in the same method. Most of those were relaxed by a learned potential and then loosely by DFT, which in a few left the potential's cell as it was.", "In our tests the cohesive energies of 22 transition metals missed by 0.4 eV per atom on average, and a compound carries its elements' errors in proportion.", "The states at the Fermi level are averaged over about 0.1 eV.", "A label such as Pt1 counts that element's sites, in the structure's order.", "The formation energy is relative to bcc Nb, fcc Pt and hcp Zn.", "Our list of phases has no other structure of this formula, so none was compared."], "structure": {"cell": {"a": 3.972, "c": 7.069}, "sites": [["Nb", "1a", 0, 0, 0], ["Pt", "1c", 0.5, 0.5, 0], ["Pt", "4i", 0, 0.5, 0.2723], ["Zn", "1d", 0.5, 0.5, 0.5]], "relaxed_in": "r²SCAN", "before_relaxation": {"source": "a calculated one from the Alexandria database", "space_group": "P4/mmm", "cell": {"a": 4.003, "c": 7.17}, "sites": [["Nb", "1a", 0, 0, 0], ["Pt", "1c", 0.5, 0.5, 0], ["Pt", "4i", 0, 0.5, 0.2704], ["Zn", "1d", 0.5, 0.5, 0.5]]}}, "values": {"formation_energy_eV_per_atom": -0.589, "energy_above_hull_meV_per_atom": 57, "cohesive_energy_eV_per_atom": 5.78, "band_gap_eV": 0.0, "states_at_fermi_level_per_eV_per_atom": 0.33, "unenhanced_sommerfeld_coefficient_mJ_per_K2_per_mol_of_atoms": 0.77, "density_g_per_cm3": 16.88, "volume_Å3_per_atom": 15.93, "magnetic_order": "none", "formation_energy_with_spin_orbit_eV_per_atom": -0.557, "band_gap_with_spin_orbit_eV": 0.0, "states_at_fermi_level_with_spin_orbit_per_eV_per_atom": 0.37, "dimensions_of_bonding": 3, "is_polar": false, "nearest_neighbours_Å": {"Pt–Zn": 2.56, "Nb–Pt": 2.77, "Pt–Pt": 2.77}, "neighbours": {"Nb": "12 Pt (8 at 2.77 and 4 at 2.81 Å) [cuboctahedron]", "Pt1": "8 Pt at 2.77 Å and 4 Nb at 2.81 Å [cuboctahedron]", "Pt2": "2 Zn at 2.56 Å, 2 Nb at 2.77 Å and 7 Pt (2 at 2.77, 4 at 2.81 and 1 at 3.22 Å)", "Zn": "8 Pt at 2.56 Å [cube]"}, "shortest_distances_of_other_pairs_Å": {"Nb–Nb": 3.97, "Zn–Zn": 3.97}, "lowest_mixture_of_other_formulas": [{"formula": "NbPt6Zn", "space_group": "P4/mmm", "share_of_atoms": 0.571, "formation_energy_eV_per_atom": -0.609, "structure_is_from": "Alexandria"}, {"formula": "NbPt3", "space_group": "Pmmn", "share_of_atoms": 0.286, "formation_energy_eV_per_atom": -0.724, "structure_is_from": "the Materials Project"}, {"formula": "PtZn", "space_group": "P4/mmm", "share_of_atoms": 0.143, "formation_energy_eV_per_atom": -0.632, "structure_is_from": "the Materials Project"}], "energy_above_that_mixture_meV_per_atom": 57}, "notes_on_the_results": {"notes": ["No lower state came from starting with parallel or opposed spins."]}, "run_times": {"relaxation_and_ground_state": ["The learned potential PET-MAD, first guess at the structure, which DFT may not use (7 atoms): 13 s on 4 vCPUs (AMD EPYC).", "Our DFT code, r²SCAN single point, 12 runs: from 7 s (7 atoms, 294 k-points, light settings) to 23 s (14 atoms, 196 k-points, spin-polarised, light settings) on 4 vCPUs (AMD EPYC), summing to 2.4 min.", "Our DFT code, r²SCAN single point (14 atoms, 192 k-points, spin-polarised, light settings): 13 s on 16 vCPUs (AMD EPYC).", "Our DFT code, r²SCAN relaxation (7 atoms, 384 k-points, 6 steps): 18 s on 4 vCPUs (AMD EPYC).", "Our DFT code, r²SCAN single point with band energies (7 atoms, 384 k-points, bands at 205 k-points): 15 s on 4 vCPUs (AMD EPYC).", "Our DFT code, r²SCAN single point with density of states (7 atoms, 216 k-points, 1,728-point k-mesh for the density of states): 11 s on 4 vCPUs (AMD EPYC).", "Our DFT code, r²SCAN+SOC single point with density of states (7 atoms, 216 k-points, 1,728-point k-mesh for the density of states): 17 s on 16 vCPUs (AMD EPYC).", "Together these used 21 vCPU-minutes."]}}